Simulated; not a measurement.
{"formula": "Ag6GeO4(SO4)", "space_group": "I4_1/amd", "property": "vacancy", "of": {"defect": "O vacancy", "site": ["O", "16h", 0, 0.0412, 0.8209], "charge": 0}, "method": {"name": "r²SCAN supercell, relaxed in a fixed cell", "program": "dft", "known_error": "In 25 pure metals the vacancy's energy was 0.3 eV from the measured one on average and up to 1.1 eV off, and O's in twelve oxides 0.8 eV and up to 1.9; no alloy or metallic compound was checked, and of magnetic compounds only two oxides, whose O vacancies were 0.3 and 0.9 eV too high."}, "notes": ["It is in a supercell of 64 atoms that repeats every 9.9 Å.", "In the compound the chemical potential of O is at most its element's, and wherever it is lower, the vacancy costs less by as much.", "An element's sites are numbered in the order in which the structure lists them.", "The remaining notes are on the crystal's structure and ground state.", "r²SCAN puts Cu's and Ag's filled d levels too high, so such a compound's gap is typically 0.8 to 1.5 eV too narrow, and can close."], "values": {"formation_energy_with_its_atom_put_in_its_element_eV": 1.95, "the_same_with_no_atom_moved_eV": 2.77, "element_as": "O₂ molecules", "change_of_net_moment_muB": 0.0}, "structure": {"origin_choice": 2, "cell": {"a": 6.981, "c": 18.301}, "sites": [["Ag", "8e", 0, 0.25, 0.1077], ["Ag", "16f", 0.2098, 0, 0], ["Ge", "4a", 0, 0.75, 0.125], ["S", "4b", 0, 0.25, 0.375], ["O", "16h", 0, 0.0412, 0.8209], ["O", "16h", 0, 0.0758, 0.4217]], "relaxed_in": "r²SCAN", "starting_structure": "a measured one from the Crystallography Open Database"}, "ground_state": {"method": "r²SCAN", "program": "dft", "energy_above_hull_meV_per_atom": 0, "magnetic_order": "none"}, "notes_on_the_results": {"notes": ["Of the sites that DFT relaxed, the cheapest is O1.", "Relaxing moves the nearest atom, Ge, by 0.28 Å inwards. The distances that shorten by 0.4 Å or more, to under 3.6 Å, are 1 Ag–Ag from 3.49 to 2.89 Å and 2 Ag–Ge from 3.23 to 2.67 Å.", "A learned potential (PET-OMat) gave DFT its first guesses, and found no other low minimum by pushing the atoms around this vacancy. From the undistorted crystal, DFT reached the same energy. Also relaxed: O2 from a pushed guess, 0.67 eV higher (its largest move is O's 1.53 Å and its shortest new contact is Ag–S at 2.61 Å); O2 from its first guess, 0.71 eV higher (its largest move is S's 0.21 Å). That comparison is only on the relaxation's coarser k-points."]}, "run_times": {"this_property": ["The learned potential PET-OMat, relaxations of a supercell with a vacancy (63 atoms, 2 defect positions): 85 s on 16 vCPUs (Intel Xeon).", "r²SCAN relaxation in a fixed cell, 4 runs (16 k-points): from 57 s (64 atoms, 6 steps) to 70 s (63 atoms, 7 steps) on 16 vCPUs, summing to 4.2 min.", "r²SCAN relaxation in a fixed cell (63 atoms, 16 k-points, 7 steps): 5 s on one H100 GPU.", "r²SCAN single point, 3 runs (63 atoms): from 4 s (16 k-points, spin-polarised) to 11 s (180 k-points) on one H100 GPU, summing to 20 s.", "r²SCAN single point, 7 runs: from 26 s (32 atoms, 360 k-points) to 88 s (63 atoms, 16 k-points, spin-polarised) on 16 vCPUs, summing to 7.1 min.", "r²SCAN single point, 3 runs: from 13 s (32 atoms, 32 k-points) to 3.5 min (63 atoms, 16 k-points) on 4 vCPUs, summing to 6.1 min.", "Together these used 3.8 vCPU-hours and 25 s of an H100.", "Its runs, timed or not, include those on the perfect crystal, but not any shared ones behind its element's energy."]}}